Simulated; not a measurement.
{"formula": "Tl3MnBr5", "space_group": "I4/mcm", "property": "band gap", "method": {"name": "HSE06, without phonons or spin–orbit coupling, but for the values that name the coupling", "program": "dft", "known_error": "In our tests on 44 magnetic insulators of 3d metals, HSE06 missed the measured gap, mostly an edge of absorption, by 0.7 eV on average, and was usually too wide."}, "notes": ["HSE06's band edges were sought on its k-mesh, at points where the ground state's bands lie at or near their edges, and where its own levels pointed to a narrower gap. So a place that symmetry doesn't fix is usually taken from those bands, and is only rough.", "Excitations within a partly filled d shell can absorb light far below this gap.", "That is with the moments along c, and is only an estimate, since a magnet's band edges may be other states in the two methods.", "Coordinates of k are in the reciprocal axes of the conventional cell.", "The remaining notes are on the crystal's structure and ground state.", "r²SCAN+U+rVV10 can choose the wrong magnetic order, or give one to a crystal that really has none."], "values": {"band_gap_eV": 3.57, "gap_type": "direct", "valence_top_at": "near k = (0, 0, 0.67)", "conduction_bottom_at": "near k = (0, 0, 0.67)", "least_direct_gap_eV": 3.57, "band_gap_with_spin_orbit_eV": 3.23, "sizes_of_the_largest_moments_within_atomic_spheres_μB": {"Mn": 4.41}}, "structure": {"cell": {"a": 8.466, "c": 15.711}, "sites": [["Tl", "4a", 0, 0, 0.25], ["Tl", "8h", 0.149, 0.649, 0], ["Mn", "4b", 0, 0.5, 0.25], ["Br", "4c", 0, 0, 0], ["Br", "16l", 0.1637, 0.6637, 0.349]], "relaxed_in": "r²SCAN+U+rVV10 (U = 1.7 eV on Mn)", "starting_structure": "a calculated one from the Alexandria database"}, "ground_state": {"method": "r²SCAN+U+rVV10", "program": "dft", "energy_above_hull_meV_per_atom": 26, "band_gap_eV": 3.13, "band_gap_with_spin_orbit_eV": 2.79, "magnetic_order": "antiferromagnetic"}, "notes_on_the_results": {"notes": ["The valence bands are as high at the zone-boundary point k = (0, 0, 1), to within 0.01 eV.", "The gap with spin–orbit coupling is HSE06's, less the 0.34 eV that the coupling takes from the gap in r²SCAN+U+rVV10 on this structure."]}, "run_times": {"this_property": ["HSE06 single point with band energies (18 atoms, 16 k-points, bands at 3 k-points, spin-polarised): 61 s on 16 vCPUs (AMD EPYC).", "PBEsol+U single point (18 atoms, 9 k-points, spin-polarised): 12 s on 4 vCPUs (Intel Xeon).", "HSE06 single point (18 atoms, 16 k-points, spin-polarised): 45 s on 16 vCPUs (Intel Xeon).", "Together these used 29 vCPU-minutes."]}}